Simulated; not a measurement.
{"formula": "Rb2HgAcF8", "space_group": "P-1", "property": "band gap", "method": {"name": "HSE06, without phonons or spin–orbit coupling, but for the values that name the coupling", "program": "dft", "known_error": "We have no test on such magnets, and in our tests on 44 magnetic insulators of 3d metals HSE06 missed the measured gap by 0.7 eV on average."}, "notes": ["The least direct gap is taken within one spin.", "HSE06's band edges were sought on its k-mesh, at points where the ground state's bands lie at or near their edges, and where its own levels pointed to a narrower gap. So a place that symmetry doesn't fix is usually taken from those bands, and is only rough.", "That is with the moments along c, and is only an estimate, since a magnet's band edges may be other states in the two methods.", "Coordinates of k are in the reciprocal axes of the conventional cell.", "The remaining notes are on the crystal's structure and ground state.", "r²SCAN can choose the wrong magnetic order, or give one to a crystal that really has none."], "caution": "The crystal's structure or ground state is in some doubt; see the notes after the results.", "values": {"band_gap_eV": 2.17, "gap_type": "between opposite spins", "valence_top_at": "zone-boundary point k = (0.5, 0.5, 0.5)", "conduction_bottom_at": "zone-boundary point k = (0.5, 0.5, 0)", "least_direct_gap_eV": 2.44, "least_direct_gap_at": "near k = (0.37, −0.13, 0.42)", "band_gap_with_spin_orbit_eV": 2.12, "sizes_of_the_largest_moments_within_atomic_spheres_μB": {"Hg": 0.34, "F": 0.17}}, "structure": {"cell": {"a": 4.224, "b": 6.479, "c": 8.208, "alpha": 86.42, "beta": 89.37, "gamma": 86.14}, "sites": [["Rb", "2i", 0.4994, 0.5001, 0.7612], ["Hg", "1a", 0, 0, 0], ["Ac", "1b", 0, 0, 0.5], ["F", "2i", 0.0333, 0.2287, 0.256], ["F", "2i", 0.0457, 0.1839, 0.7788], ["F", "2i", 0.4075, 0.8109, 0.9851], ["F", "2i", 0.4917, 0.2127, 0.5196]], "relaxed_in": "r²SCAN", "starting_structure": "a calculated one from the Alexandria database"}, "ground_state": {"method": "r²SCAN", "program": "dft", "energy_above_hull_meV_per_atom": 59, "band_gap_eV": 0.92, "band_gap_with_spin_orbit_eV": 0.87, "magnetic_order": "ferromagnetic", "kind_of_order_is_decided_in_this_method": false}, "notes_on_the_results": {"notes": ["The valence top is in the majority spin, and the conduction bottom in the other.", "The gap with spin–orbit coupling is HSE06's, less the 0.05 eV that the coupling takes from the gap in r²SCAN on this structure.", "The remaining notes are on the crystal's structure and ground state.", "The magnetic order is undecided, since the lowest states are too close to rank with confidence."]}, "run_times": {"this_property": ["HSE06 single point with band energies (12 atoms, 36 k-points, bands at 5 k-points, spin-polarised): 66 s on 16 vCPUs (Intel Xeon)."]}}